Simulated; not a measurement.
{"formula": "La2Ru2Ga2B", "space_group": "C2/m", "property": "Bader charges", "method": {"name": "r²SCAN, with Bader's analysis of the density", "program": "our DFT code", "known_error": "In our tests on over 100 crystals, our DFT code's and VASP's mean charges of an element differed by 0.01 e in the median, and by about 0.3 e at most, in perchlorates, where our DFT code's match a calculation with all the electrons."}, "notes": ["A Bader charge is not an oxidation state: in a salt it's usually smaller, and in an alloy it also counts how the atoms share the space.", "Our own script averages the atoms' charges, and gives any maximum of the density on a bond between two like atoms of a non-metal or metalloid to those atoms.", "Electrons between the atoms, as in an electride, count as an atom's unless the density has a maximum there."], "structure": {"cell": {"a": 10.938, "b": 4.475, "c": 7.578, "beta": 131.19}, "sites": [["La", "4i", 0.4425, 0, 0.1817], ["Ru", "4i", 0.2069, 0, 0.3191], ["Ga", "4i", 0.1654, 0, 0.61], ["B", "2a", 0, 0, 0]], "relaxed_in": "r²SCAN", "starting_structure": "a calculated one from the Alexandria database"}, "values": {"mean_charges_e": {"La": 1.5, "Ru": -1.01, "Ga": -0.33, "B": -0.33}, "mean_basin_volumes_Å3": {"La": 22.5, "Ru": 21.7, "Ga": 19.4, "B": 12.3}}, "ground_state": {"method": "r²SCAN", "program": "our DFT code", "energy_above_hull_meV_per_atom": 38, "magnetic_order": "none"}, "run_times": {"this_property": ["Our DFT code, r²SCAN single point with Bader charges (7 atoms, 672 k-points): 6 s on 16 vCPUs (AMD EPYC)."]}}